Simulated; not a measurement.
{"material": "amorphous Hf₀.₈Al₀.₂O₁.₉ on GaSb", "family": "amorphous insulators on silicon, germanium and other cubic channels", "design": {"channel": "GaSb", "host": "Hf", "guest": "Al", "share": 0.2, "nitrogen": 0}, "what": "one periodic stack of amorphous Hf₀.₈Al₀.₂O₁.₉ and GaSb(001), with two interfaces", "formula": "Al10Ga48Hf40O107Sb40", "method": "A stack is periodic, with two abrupt interfaces on GaSb(001), and has no native oxide, interlayer, hydrogen or fixed charge. Both of the channel's faces end in Ga. The insulator has just enough extra anions to take the electrons of the faces' cut bonds. The insulator was melted and quenched between the faces by the learned potential PET-MAD, with every mass set to 25 u, under restraints that keep the channel whole, its back bonds free of anions, the anions apart and the film unpolarised. Then r²SCAN relaxed it for up to about eight steps at one k-point, with the channel's inner planes held, and lined up the two sides by the potentials at their atoms. The insulator's edges are medians over 6 cells of the glass alone, which PET-MAD quenched and r²SCAN relaxed. They are from PBE0 with 1/ε∞ of exact exchange, in one snapshot of PET-MAD's zero-point and 300 K vibrations. The channel's edges are HSE06's at r²SCAN's lattice, with the valence edge raised as spin–orbit coupling raises r²SCAN's. The code is our DFT code, but for the channel's lattice and spin–orbit shift and the glass's ε∞, which are VASP's.", "check_against_measurements": {"summary": "This method failed its check, against internal photoemission from one group on 12 channels and photoemission from seven groups on silicon. Between channels, a change in the insulator's conduction edge over the channel's valence edge was 0.68 eV off (root mean square), where 0.5 was allowed and predicting no change gives 0.70. A change of insulator was 0.69 eV off for electrons, against 0.64, and 0.87 for holes, against 0.92. Without silica, both were about twice as far off as predicting no change. Against internal photoemission, the conduction edges of insulators other than silica lay 0.5 eV too low on silicon, on average, and 0.5 eV too high on germanium. Barriers for holes were 0.7 eV too high on average, and Al₂O₃'s and HfO₂'s on silicon 0.9 to 2.3 eV too high. Nine of the alloy channels weren't compared, SiGe among them. The channel's gap, which the barrier for electrons subtracts, is unchecked, as are the density, the permittivity and the bonds.", "properties": {}}, "caveats": ["The potential feels no long-range field, and it sets where the ions near the interface end up, and so the interface's dipole. Melting eight pairs again in r²SCAN moved their mean barriers by up to 0.7 eV, and the standard errors leave that out.", "A stack has a gap if r²SCAN gives it over 0.3 eV at its one k-point. The others are averaged in, and the mean is unsound if they are the majority.", "By our own rule, a cell is partly crystallised if its cations' strongest Bragg peak is over half a perfect crystal's. Glassy ones have 0.15 to 0.4 of it, and some lie between.", "The hybrid's gaps of these glasses can miss those of real films by about 2 eV either way. Silica's is 9.9 eV against a measured 8.9 (Afanas'ev and Stesmans, 2000)."], "this_stack": {"electron_barrier_ev": 2.425, "hole_barrier_ev": 3.448, "r2scan_gap_at_one_k_point_ev": 1.139}, "mean_of_all_stacks": {"electron_barrier_ev": 2.382, "hole_barrier_ev": 3.492, "percent_with_a_gap": 100.0}, "partly_crystallised": false, "strongest_bragg_peak_of_the_cations": 0.206, "mean_atom_of_the_channel_faces": {"bonds_to_insulator_anions": 2.0, "bonds_to_insulator_cations": 0.0, "bonds_along_the_face": 0.0, "share_with_under_four_bonds": 0.062}, "largest_force_left_ev_angstrom": 0.057, "quench_ps": 14.1, "structure_from_learned_potential": {"lattice_angstrom": [[12.272, 0.0, 0.0], [0.0, 12.272, 0.0], [0.0, 0.0, 30.722]], "sites_fractional": [["Ga", 0.9678, 0.9455, 0.504], ["Ga", 0.2871, 0.2869, 0.5124], ["Ga", 0.024, 0.5155, 0.4876], ["Ga", 0.2284, 0.7239, 0.5024], ["Ga", 0.492, 0.9895, 0.5088], ["Ga", 0.7518, 0.2686, 0.5002], ["Ga", 0.477, 0.4851, 0.4869], ["Ga", 0.7615, 0.7469, 0.4936], ["Sb", 0.1341, 0.36, 0.452], ["Sb", 0.3764, 0.1283, 0.4586], ["Sb", 0.126, 0.8714, 0.4525], ["Sb", 0.3675, 0.6309, 0.4428], ["Sb", 0.6207, 0.3681, 0.446], ["Sb", 0.8687, 0.1128, 0.4578], ["Sb", 0.6141, 0.8685, 0.4525], ["Sb", 0.879, 0.6235, 0.4432], ["Ga", 0.9949, 0.2408, 0.4037], ["Ga", 0.2508, 0.0063, 0.4034], ["Ga", 0.0045, 0.754, 0.398], ["Ga", 0.2463, 0.4935, 0.3992], ["Ga", 0.4927, 0.2418, 0.3997], ["Ga", 0.7453, 0.9956, 0.403], ["Ga", 0.5, 0.7502, 0.3979], ["Ga", 0.7476, 0.4976, 0.3983], ["Sb", 0.125, 0.125, 0.3495], ["Sb", 0.375, 0.375, 0.3495], ["Sb", 0.125, 0.625, 0.3495], ["Sb", 0.375, 0.875, 0.3495], ["Sb", 0.625, 0.125, 0.3495], ["Sb", 0.875, 0.375, 0.3495], ["Sb", 0.625, 0.625, 0.3495], ["Sb", 0.875, 0.875, 0.3495], ["Ga", 0.0, 0.0, 0.2996], ["Ga", 0.25, 0.25, 0.2996], ["Ga", 0.0, 0.5, 0.2996], ["Ga", 0.25, 0.75, 0.2996], ["Ga", 0.5, 0.0, 0.2996], ["Ga", 0.75, 0.25, 0.2996], ["Ga", 0.5, 0.5, 0.2996], ["Ga", 0.75, 0.75, 0.2996], ["Sb", 0.125, 0.375, 0.2497], ["Sb", 0.375, 0.125, 0.2497], ["Sb", 0.125, 0.875, 0.2497], ["Sb", 0.375, 0.625, 0.2497], ["Sb", 0.625, 0.375, 0.2497], ["Sb", 0.875, 0.125, 0.2497], ["Sb", 0.625, 0.875, 0.2497], ["Sb", 0.875, 0.625, 0.2497], ["Ga", 0.0, 0.25, 0.1997], ["Ga", 0.25, 0.0, 0.1997], ["Ga", 0.0, 0.75, 0.1997], ["Ga", 0.25, 0.5, 0.1997], ["Ga", 0.5, 0.25, 0.1997], ["Ga", 0.75, 0.0, 0.1997], ["Ga", 0.5, 0.75, 0.1997], ["Ga", 0.75, 0.5, 0.1997], ["Sb", 0.125, 0.125, 0.1498], ["Sb", 0.375, 0.375, 0.1498], ["Sb", 0.125, 0.625, 0.1498], ["Sb", 0.375, 0.875, 0.1498], ["Sb", 0.625, 0.125, 0.1498], ["Sb", 0.875, 0.375, 0.1498], ["Sb", 0.625, 0.625, 0.1498], ["Sb", 0.875, 0.875, 0.1498], ["Ga", 0.0016, 0.0049, 0.0986], ["Ga", 0.2422, 0.2548, 0.0995], ["Ga", 0.001, 0.5022, 0.1018], ["Ga", 0.2493, 0.7495, 0.0974], ["Ga", 0.5013, 0.9994, 0.1021], ["Ga", 0.7494, 0.2463, 0.0989], ["Ga", 0.4984, 0.5037, 0.0994], ["Ga", 0.7435, 0.7543, 0.0993], ["Sb", 0.1184, 0.3856, 0.0477], ["Sb", 0.3617, 0.1103, 0.056], ["Sb", 0.1189, 0.877, 0.0481], ["Sb", 0.3907, 0.6388, 0.0476], ["Sb", 0.6156, 0.367, 0.0506], ["Sb", 0.8817, 0.1365, 0.0461], ["Sb", 0.6252, 0.8895, 0.0488], ["Sb", 0.8729, 0.6239, 0.0541], ["Ga", 0.96, 0.2995, 0.9929], ["Ga", 0.2675, 0.9806, 0.9974], ["Ga", 0.9512, 0.784, 0.0063], ["Ga", 0.2399, 0.5336, 0.0055], ["Ga", 0.4559, 0.258, 0.0107], ["Ga", 0.7675, 0.9968, 0.9983], ["Ga", 0.4798, 0.801, 0.9955], ["Ga", 0.7569, 0.4876, 0.008], ["O", 0.5325, 0.0186, 0.8771], ["O", 0.8235, 0.4986, 0.6047], ["O", 0.5416, 0.2683, 0.8495], ["O", 0.2524, 0.8803, 0.6278], ["Al", 0.6066, 0.2482, 0.6906], ["Hf", 0.1486, 0.349, 0.611], ["O", 0.9428, 0.9705, 0.9127], ["O", 0.8155, 0.0176, 0.7293], ["Al", 0.9265, 0.8635, 0.8068], ["O", 0.5897, 0.0747, 0.5387], ["O", 0.1222, 0.6209, 0.5101], ["O", 0.8343, 0.8648, 0.9812], ["O", 0.2557, 0.2357, 0.8829], ["O", 0.3414, 0.7916, 0.7132], ["O", 0.7247, 0.1351, 0.8427], ["Hf", 0.361, 0.5239, 0.5748], ["O", 0.4767, 0.4993, 0.7054], ["O", 0.4809, 0.9582, 0.7181], ["Hf", 1.0, 0.3114, 0.8788], ["O", 0.3922, 0.9078, 0.5391], ["O", 0.6711, 0.4493, 0.8996], ["O", 0.9189, 0.892, 0.6381], ["Hf", 0.6412, 0.0167, 0.716], ["Hf", 0.5599, 0.8625, 0.8886], ["O", 0.1755, 0.0072, 0.85], ["Hf", 0.6128, 0.6554, 0.8002], ["O", 0.6258, 0.5538, 0.6175], ["Hf", 0.2278, 0.3496, 0.8352], ["O", 0.5358, 0.5153, 0.5442], ["O", 0.5623, 0.7705, 0.944], ["Hf", 0.3609, 0.7997, 0.5831], ["O", 0.5305, 0.7411, 0.5806], ["O", 0.89, 0.0003, 0.8189], ["O", 0.9827, 0.7491, 0.9483], ["O", 0.2651, 0.6426, 0.8905], ["O", 0.67, 0.5821, 0.9794], ["O", 0.5369, 0.232, 0.6007], ["O", 0.5088, 0.7646, 0.7788], ["O", 0.4867, 0.5501, 0.9111], ["O", 0.4156, 0.1067, 0.7951], ["O", 0.7179, 0.2858, 0.5636], ["O", 0.3224, 0.1036, 0.6475], ["Hf", 0.6266, 0.5443, 0.6857], ["O", 0.3434, 0.3304, 0.7831], ["Hf", 0.3853, 0.6407, 0.6888], ["O", 0.6275, 0.1186, 0.6618], ["O", 0.8634, 0.3644, 0.5076], ["O", 0.1551, 0.3818, 0.7361], ["O", 0.0273, 0.4531, 0.6254], ["O", 0.7983, 0.6614, 0.9045], ["O", 0.9285, 0.1942, 0.7963], ["O", 0.7785, 0.6134, 0.81], ["Hf", 0.0548, 0.0735, 0.8087], ["O", 0.021, 0.1398, 0.8716], ["O", 0.6148, 0.7223, 0.8614], ["Al", 0.3456, 0.5328, 0.9083], ["O", 0.363, 0.2764, 0.9681], ["O", 0.1804, 0.1945, 0.8014], ["O", 0.3698, 0.8874, 0.9766], ["Al", 0.82, 0.6375, 0.5862], ["O", 0.6485, 0.3685, 0.6613], ["O", 0.1382, 0.4022, 0.8903], ["O", 0.9964, 0.5487, 0.7056], ["O", 0.8374, 0.8636, 0.5204], ["O", 0.6388, 0.0194, 0.7818], ["O", 0.2054, 0.4948, 0.584], ["Hf", 0.1241, 0.5372, 0.7525], ["Hf", 0.8481, 0.6206, 0.7458], ["O", 0.1916, 0.744, 0.8145], ["O", 0.728, 0.6438, 0.5393], ["Hf", 0.165, 0.1178, 0.6876], ["O", 0.0591, 0.911, 0.7875], ["O", 0.7322, 0.9164, 0.8922], ["O", 0.3581, 0.4286, 0.8686], ["Hf", 0.609, 0.8117, 0.6355], ["Hf", 0.6073, 0.3886, 0.5982], ["O", 0.9231, 0.3306, 0.7204], ["O", 0.6772, 0.6356, 0.7391], ["O", 0.2733, 0.267, 0.5745], ["Hf", 0.816, 0.0813, 0.8936], ["O", 0.4075, 0.8359, 0.871], ["Hf", 0.1729, 0.8412, 0.7474], ["Hf", 0.0834, 0.6223, 0.5766], ["Hf", 0.5512, 0.1148, 0.8288], ["O", 0.6746, 0.1936, 0.7374], ["O", 0.461, 0.8843, 0.6303], ["O", 0.674, 0.9475, 0.6023], ["O", 0.2243, 0.9734, 0.7109], ["O", 0.0897, 0.7067, 0.6361], ["O", 0.0317, 0.2607, 0.5707], ["O", 0.3629, 0.4186, 0.519], ["Al", 0.4255, 0.8582, 0.7553], ["O", 0.2033, 0.514, 0.8103], ["O", 0.2721, 0.3508, 0.6557], ["O", 0.878, 0.2844, 0.6293], ["Hf", 0.7888, 0.1151, 0.7829], ["Hf", 0.9728, 0.151, 0.6121], ["O", 0.2753, 0.2043, 0.7219], ["O", 0.1889, 0.0639, 0.958], ["O", 0.3518, 0.6395, 0.6267], ["Hf", 0.6616, 0.1155, 0.5921], ["Hf", 0.3886, 0.2505, 0.6278], ["O", 0.0816, 0.036, 0.6371], ["O", 0.8457, 0.253, 0.9007], ["Hf", 0.1017, 0.0173, 0.9086], ["O", 0.8977, 0.4499, 0.8807], ["O", 0.9936, 0.4977, 0.5462], ["Hf", 0.3344, 0.3761, 0.7185], ["O", 0.7485, 0.0827, 0.9504], ["Hf", 0.2235, 0.3078, 0.9364], ["O", 0.9798, 0.5837, 0.7903], ["Hf", 0.9029, 0.6051, 0.8529], ["Hf", 0.5255, 0.4199, 0.8629], ["Hf", 0.3558, 0.9544, 0.6703], ["O", 0.2765, 0.4705, 0.952], ["O", 0.7513, 0.7523, 0.6102], ["O", 0.3431, 0.6665, 0.5417], ["O", 0.1656, 0.6525, 0.9856], ["O", 0.6991, 0.8779, 0.6877], ["Hf", 0.0877, 0.8723, 0.6144], ["O", 0.9208, 0.7816, 0.8532], ["Hf", 0.2665, 0.865, 0.8478], ["Al", 0.0298, 0.6953, 0.6872], ["O", 0.9415, 0.7031, 0.5748], ["Al", 0.795, 0.385, 0.9136], ["O", 0.4624, 0.2757, 0.6894], ["O", 0.2794, 0.5373, 0.7193], ["O", 0.0428, 0.8497, 0.7005], ["O", 0.8298, 0.0797, 0.5903], ["Al", 0.6032, 0.6271, 0.567], ["O", 0.0826, 0.2371, 0.6543], ["O", 0.0534, 0.2753, 0.9456], ["O", 0.0609, 0.6244, 0.8775], ["Hf", 0.6355, 0.6198, 0.9207], ["O", 0.5436, 0.6918, 0.6754], ["O", 0.8656, 0.7954, 0.7632], ["O", 0.0558, 0.3518, 0.8182], ["O", 0.7865, 0.5055, 0.7004], ["Al", 0.3126, 0.1856, 0.7764], ["O", 0.548, 0.5146, 0.8133], ["O", 0.1364, 0.6895, 0.7286], ["Hf", 0.9047, 0.4234, 0.6696], ["Hf", 0.8282, 0.9014, 0.5856], ["O", 0.3096, 0.8998, 0.7854], ["O", 0.9986, 0.9524, 0.5641], ["Hf", 0.8529, 0.8214, 0.9132], ["O", 0.1733, 0.7757, 0.5643], ["O", 0.1667, 0.8578, 0.9069], ["Hf", 0.8989, 0.378, 0.5694], ["Hf", 0.0377, 0.2795, 0.7578], ["O", 0.8394, 0.3929, 0.9705], ["O", 0.4461, 0.4122, 0.6103], ["Hf", 0.8722, 0.8735, 0.7022], ["Al", 0.1788, 0.6226, 0.8442], ["O", 0.8821, 0.7097, 0.6899], ["Hf", 0.1307, 0.7069, 0.9287], ["O", 0.0626, 0.1191, 0.7392]]}, "structure_after_r2scan": {"lattice_angstrom": [[12.272, 0.0, 0.0], [0.0, 12.272, 0.0], [0.0, 0.0, 30.722]], "sites_fractional": [["Ga", 0.9704, 0.947, 0.5017], ["Ga", 0.2893, 0.2872, 0.5114], ["Ga", 0.0287, 0.5151, 0.4862], ["Ga", 0.2331, 0.7238, 0.5009], ["Ga", 0.4962, 0.9893, 0.5069], ["Ga", 0.7557, 0.2689, 0.499], ["Ga", 0.48, 0.4837, 0.4855], ["Ga", 0.7651, 0.7473, 0.4922], ["Sb", 0.1366, 0.3588, 0.4512], ["Sb", 0.3784, 0.1284, 0.4585], ["Sb", 0.128, 0.8712, 0.4518], ["Sb", 0.3698, 0.6297, 0.4423], ["Sb", 0.6223, 0.3661, 0.4452], ["Sb", 0.8695, 0.1127, 0.4572], ["Sb", 0.6161, 0.8671, 0.452], ["Sb", 0.882, 0.6228, 0.4428], ["Ga", 0.9952, 0.2407, 0.4033], ["Ga", 0.2514, 0.0071, 0.4031], ["Ga", 0.0054, 0.7548, 0.3975], ["Ga", 0.2471, 0.4933, 0.3986], ["Ga", 0.4922, 0.241, 0.3991], ["Ga", 0.7457, 0.9956, 0.4025], ["Ga", 0.5007, 0.7505, 0.3972], ["Ga", 0.7484, 0.4982, 0.3981], ["Sb", 0.125, 0.125, 0.3495], ["Sb", 0.375, 0.375, 0.3495], ["Sb", 0.125, 0.625, 0.3495], ["Sb", 0.375, 0.875, 0.3495], ["Sb", 0.625, 0.125, 0.3495], ["Sb", 0.875, 0.375, 0.3495], ["Sb", 0.625, 0.625, 0.3495], ["Sb", 0.875, 0.875, 0.3495], ["Ga", 0.0, 0.0, 0.2996], ["Ga", 0.25, 0.25, 0.2996], ["Ga", 0.0, 0.5, 0.2996], ["Ga", 0.25, 0.75, 0.2996], ["Ga", 0.5, 0.0, 0.2996], ["Ga", 0.75, 0.25, 0.2996], ["Ga", 0.5, 0.5, 0.2996], ["Ga", 0.75, 0.75, 0.2996], ["Sb", 0.125, 0.375, 0.2497], ["Sb", 0.375, 0.125, 0.2497], ["Sb", 0.125, 0.875, 0.2497], ["Sb", 0.375, 0.625, 0.2497], ["Sb", 0.625, 0.375, 0.2497], ["Sb", 0.875, 0.125, 0.2497], ["Sb", 0.625, 0.875, 0.2497], ["Sb", 0.875, 0.625, 0.2497], ["Ga", 0.0, 0.25, 0.1997], ["Ga", 0.25, 0.0, 0.1997], ["Ga", 0.0, 0.75, 0.1997], ["Ga", 0.25, 0.5, 0.1997], ["Ga", 0.5, 0.25, 0.1997], ["Ga", 0.75, 0.0, 0.1997], ["Ga", 0.5, 0.75, 0.1997], ["Ga", 0.75, 0.5, 0.1997], ["Sb", 0.125, 0.125, 0.1498], ["Sb", 0.375, 0.375, 0.1498], ["Sb", 0.125, 0.625, 0.1498], ["Sb", 0.375, 0.875, 0.1498], ["Sb", 0.625, 0.125, 0.1498], ["Sb", 0.875, 0.375, 0.1498], ["Sb", 0.625, 0.625, 0.1498], ["Sb", 0.875, 0.875, 0.1498], ["Ga", 0.0035, 0.0052, 0.0978], ["Ga", 0.2424, 0.2541, 0.0993], ["Ga", 0.0022, 0.502, 0.1015], ["Ga", 0.2502, 0.7491, 0.0971], ["Ga", 0.5037, 0.9975, 0.102], ["Ga", 0.7503, 0.2456, 0.0987], ["Ga", 0.5004, 0.5027, 0.099], ["Ga", 0.7442, 0.7537, 0.099], ["Sb", 0.1205, 0.3858, 0.0464], ["Sb", 0.3628, 0.1092, 0.0562], ["Sb", 0.1221, 0.8773, 0.0464], ["Sb", 0.3932, 0.6397, 0.0469], ["Sb", 0.6181, 0.3666, 0.0493], ["Sb", 0.8846, 0.1385, 0.0452], ["Sb", 0.6285, 0.8897, 0.0475], ["Sb", 0.8752, 0.6251, 0.0535], ["Ga", 0.9637, 0.3014, 0.9917], ["Ga", 0.2717, 0.9828, 0.996], ["Ga", 0.9545, 0.7838, 0.0053], ["Ga", 0.2448, 0.5315, 0.0045], ["Ga", 0.4589, 0.2548, 0.0106], ["Ga", 0.773, 0.9987, 0.9971], ["Ga", 0.4821, 0.8018, 0.9948], ["Ga", 0.7601, 0.4887, 0.0075], ["O", 0.5382, 0.0216, 0.8763], ["O", 0.8307, 0.4998, 0.6027], ["O", 0.5485, 0.2721, 0.8479], ["O", 0.2585, 0.8802, 0.6262], ["Al", 0.6115, 0.2487, 0.6889], ["Hf", 0.1543, 0.3502, 0.6097], ["O", 0.9507, 0.9709, 0.9111], ["O", 0.8208, 0.0192, 0.7274], ["Al", 0.9311, 0.8656, 0.8055], ["O", 0.5933, 0.0739, 0.5375], ["O", 0.1254, 0.6219, 0.5087], ["O", 0.8384, 0.8657, 0.9798], ["O", 0.2612, 0.2364, 0.8816], ["O", 0.3483, 0.7928, 0.7113], ["O", 0.7308, 0.1376, 0.8411], ["Hf", 0.3663, 0.5244, 0.5732], ["O", 0.4827, 0.5, 0.7034], ["O", 0.4866, 0.9586, 0.7164], ["Hf", 0.0053, 0.3149, 0.8777], ["O", 0.3961, 0.9071, 0.5371], ["O", 0.6775, 0.4531, 0.8981], ["O", 0.9242, 0.894, 0.6363], ["Hf", 0.6461, 0.018, 0.7149], ["Hf", 0.5659, 0.8651, 0.8881], ["O", 0.1808, 0.0094, 0.8483], ["Hf", 0.6184, 0.6577, 0.7993], ["O", 0.6312, 0.5531, 0.6155], ["Hf", 0.2341, 0.3508, 0.8341], ["O", 0.5404, 0.5135, 0.5426], ["O", 0.5663, 0.7726, 0.9433], ["Hf", 0.3664, 0.7993, 0.5812], ["O", 0.5363, 0.741, 0.5786], ["O", 0.8947, 0.0021, 0.8176], ["O", 0.9886, 0.7499, 0.9474], ["O", 0.2705, 0.6425, 0.8899], ["O", 0.6765, 0.5848, 0.9782], ["O", 0.5406, 0.231, 0.5991], ["O", 0.5138, 0.7656, 0.7769], ["O", 0.4923, 0.5507, 0.9105], ["O", 0.4239, 0.1102, 0.793], ["O", 0.7221, 0.2859, 0.5622], ["O", 0.3278, 0.103, 0.6463], ["Hf", 0.6325, 0.5452, 0.684], ["O", 0.349, 0.3323, 0.7813], ["Hf", 0.3924, 0.6419, 0.6874], ["O", 0.6335, 0.1193, 0.6603], ["O", 0.8663, 0.3659, 0.5062], ["O", 0.1602, 0.3856, 0.7346], ["O", 0.0349, 0.4558, 0.6246], ["O", 0.804, 0.664, 0.9032], ["O", 0.9345, 0.1953, 0.7936], ["O", 0.7836, 0.618, 0.809], ["Hf", 0.0611, 0.0752, 0.8072], ["O", 0.0238, 0.1415, 0.87], ["O", 0.6196, 0.7255, 0.8604], ["Al", 0.3511, 0.5324, 0.9078], ["O", 0.3658, 0.2711, 0.9677], ["O", 0.1871, 0.1952, 0.7997], ["O", 0.3752, 0.8909, 0.9749], ["Al", 0.8248, 0.638, 0.5839], ["O", 0.6529, 0.3689, 0.6596], ["O", 0.1452, 0.4031, 0.8891], ["O", 0.0028, 0.5524, 0.7041], ["O", 0.8396, 0.8659, 0.5181], ["O", 0.6443, 0.0213, 0.7806], ["O", 0.2117, 0.4948, 0.5823], ["Hf", 0.1303, 0.5402, 0.7511], ["Hf", 0.8519, 0.6236, 0.7449], ["O", 0.1976, 0.7451, 0.8136], ["O", 0.7321, 0.643, 0.5374], ["Hf", 0.1724, 0.1173, 0.6857], ["O", 0.0638, 0.9125, 0.7862], ["O", 0.7384, 0.9178, 0.8906], ["O", 0.3643, 0.4304, 0.8672], ["Hf", 0.615, 0.8131, 0.6332], ["Hf", 0.6104, 0.388, 0.5965], ["O", 0.9309, 0.3344, 0.7192], ["O", 0.6818, 0.6356, 0.738], ["O", 0.2773, 0.2666, 0.5734], ["Hf", 0.8255, 0.0839, 0.8915], ["O", 0.414, 0.8394, 0.8685], ["Hf", 0.1773, 0.8429, 0.746], ["Hf", 0.0886, 0.6211, 0.5751], ["Hf", 0.5577, 0.1176, 0.8281], ["O", 0.679, 0.1948, 0.736], ["O", 0.4673, 0.8858, 0.6281], ["O", 0.68, 0.9485, 0.6003], ["O", 0.2292, 0.9728, 0.7088], ["O", 0.091, 0.7094, 0.6342], ["O", 0.0362, 0.2601, 0.5698], ["O", 0.3648, 0.4189, 0.5173], ["Al", 0.4306, 0.8599, 0.7539], ["O", 0.2072, 0.5159, 0.8094], ["O", 0.2774, 0.3522, 0.6545], ["O", 0.8833, 0.2863, 0.6287], ["Hf", 0.7941, 0.1173, 0.7814], ["Hf", 0.9771, 0.1534, 0.6119], ["O", 0.2796, 0.2066, 0.7203], ["O", 0.1944, 0.0682, 0.9565], ["O", 0.3592, 0.6399, 0.6254], ["Hf", 0.6666, 0.1156, 0.5903], ["Hf", 0.3933, 0.2508, 0.6264], ["O", 0.0875, 0.0373, 0.6347], ["O", 0.8502, 0.2564, 0.899], ["Hf", 0.1084, 0.0198, 0.9071], ["O", 0.9038, 0.4527, 0.8792], ["O", 0.003, 0.4929, 0.5449], ["Hf", 0.3403, 0.3787, 0.717], ["O", 0.7595, 0.0834, 0.9484], ["Hf", 0.2283, 0.3063, 0.9359], ["O", 0.9841, 0.5859, 0.7889], ["Hf", 0.9087, 0.6086, 0.8517], ["Hf", 0.5319, 0.4229, 0.8619], ["Hf", 0.3618, 0.9532, 0.6686], ["O", 0.2843, 0.4674, 0.9513], ["O", 0.7575, 0.7533, 0.6079], ["O", 0.3496, 0.6659, 0.5397], ["O", 0.173, 0.651, 0.9834], ["O", 0.7036, 0.8799, 0.6856], ["Hf", 0.0943, 0.873, 0.6121], ["O", 0.9265, 0.7839, 0.8518], ["Hf", 0.2722, 0.867, 0.8463], ["Al", 0.0343, 0.6978, 0.686], ["O", 0.9467, 0.6999, 0.5711], ["Al", 0.801, 0.3884, 0.9124], ["O", 0.4674, 0.2758, 0.6877], ["O", 0.2862, 0.54, 0.7185], ["O", 0.0469, 0.8514, 0.6995], ["O", 0.8361, 0.0816, 0.588], ["Al", 0.6077, 0.6259, 0.5653], ["O", 0.0888, 0.2382, 0.6536], ["O", 0.0569, 0.2764, 0.9442], ["O", 0.0662, 0.6277, 0.8764], ["Hf", 0.6411, 0.6222, 0.9199], ["O", 0.551, 0.6923, 0.6733], ["O", 0.8695, 0.7984, 0.7618], ["O", 0.0621, 0.3513, 0.8169], ["O", 0.7926, 0.5079, 0.6986], ["Al", 0.3193, 0.1876, 0.7746], ["O", 0.5551, 0.5164, 0.812], ["O", 0.1429, 0.692, 0.7266], ["Hf", 0.9116, 0.4268, 0.6683], ["Hf", 0.8344, 0.9026, 0.5836], ["O", 0.3143, 0.9018, 0.7837], ["O", 0.004, 0.948, 0.5615], ["Hf", 0.8588, 0.824, 0.9123], ["O", 0.1808, 0.7748, 0.5628], ["O", 0.1734, 0.8611, 0.9059], ["Hf", 0.9039, 0.3778, 0.5677], ["Hf", 0.0451, 0.28, 0.7559], ["O", 0.8445, 0.3958, 0.9692], ["O", 0.45, 0.4112, 0.6086], ["Hf", 0.8763, 0.8755, 0.7003], ["Al", 0.1846, 0.624, 0.8436], ["O", 0.8863, 0.7119, 0.6886], ["Hf", 0.1367, 0.7096, 0.9278], ["O", 0.0699, 0.1192, 0.7375]]}, "definitions": "The barrier for holes is the channel's valence edge less the insulator's, and that for electrons is the insulator's conduction edge less the channel's. By our own rule, the glass's valence edge passes over one filled level for every 20 anions, which in oxides usually puts it 0.2 to 0.7 eV under the highest, and with nitrogen can put it further. Its conduction edge passes over up to as many empty levels that are spread over fewer than ten atoms.", "run_times": ["r²SCAN and HSE06 on the channel's crystal in our DFT code (8 atoms): 64 s on 16 vCPUs (AMD EPYC).", "melt, quench and vibrations of the glass with PET-MAD, 6 runs (116 atoms): 1,861 to 2,797 s each on 4 vCPUs (AMD EPYC).", "r²SCAN relaxation of the glass in our DFT code, 6 runs (116 atoms): 190 to 754 s each on 16 vCPUs (AMD EPYC, Intel Xeon).", "levels of the glass in our DFT code, once with HSE06 and twice with dielectric-dependent PBE0, 6 runs (116 atoms): 586 to 992 s each on 16 vCPUs (AMD EPYC, Intel Xeon).", "melt and quench of the insulator on the channel with PET-MAD, 10 runs (245 atoms): 1,078 to 1,524 s each on 16 vCPUs (AMD EPYC).", "r²SCAN relaxation of the stack in our DFT code, 10 runs (245 atoms): 314 to 802 s each on 16 vCPUs (AMD EPYC, Intel Xeon)."]}